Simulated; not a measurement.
{"formula": "Ba2TaMoO6", "space_group": "Fm-3m", "property": "magnetic ground state among collinear orders", "method": {"name": "r²SCAN+U (U = 2.7 eV on Mo)", "program": "dft", "known_error": "On oxides and halides with a U in our tests, it told rightly whether a magnet has a net moment or is an antiferromagnet in 158 of 184, missed measured ordered moments by 0.3 μB on average, and gave an order to 10 of 11 that really have none. Its competing phases and elements may have used one too. Put on one zero, their energies agreed within 0.13 meV per atom in nine of ten, but about one magnetic run in fifty ended in another state."}, "notes": ["The moments are spins alone, and a site's is that within a sphere whose radius is about 0.4 of its atom's shortest bond. That holds only a third to three quarters of a 4d or 5d ion's spin.", "The values with spin–orbit coupling rest on a further run, with no atom moved and the spins started along c. All the others leave it out.", "The gap in r²SCAN+U may be too narrow, but a U on Mo or W can also open a gap in a crystal that is really a metal."], "caution": "Some of these results are doubtful; see the notes after them.", "structure": {"cell": {"a": 8.233}, "sites": [["Ba", "8c", 0.25, 0.25, 0.25], ["Ta", "4a", 0, 0, 0], ["Mo", "4b", 0.5, 0.5, 0.5], ["O", "24e", 0.242, 0, 0]], "relaxed_in": "r²SCAN+U (U = 2.7 eV on Mo)", "starting_structure": "a calculated one from the Alexandria database"}, "values": {"magnetic_order": "antiferromagnetic", "kind_of_order_is_decided_in_this_method": true, "net_moment_μB_per_formula_unit": 0.0, "site_moments_μB": {"Mo": [1.68, -1.68]}, "with_spin_orbit": {"sizes_of_spin_moments_μB": {"Mo": 1.68}}, "without_it_on_the_same_k_points": {"sizes_of_spin_moments_μB": {"Mo": 1.68}}, "list_of_orders": [{"order": "the ground state's order (spins opposed in 2/3 of the Mo–Mo pairs at 5.83 Å)", "energy_meV_per_magnetic_atom": -55}, {"order": "spins opposed in half of the Mo–Mo pairs at 5.83 Å", "energy_meV_per_magnetic_atom": -44}, {"order": "parallel spins", "energy_meV_per_magnetic_atom": 0}, {"order": "no moments", "energy_meV_per_magnetic_atom": 2321}]}, "ground_state": {"method": "r²SCAN+U", "program": "dft", "energy_above_hull_meV_per_atom": 0}, "notes_on_the_results": {"notes": ["By their coarse meshes of k-points, the list's energies can be several meV off.", "The lowest calculated mixture of competing phases rests on the fitted energy of Mo, with which that metal's compounds are usually off by 0.1 eV for each of its atoms, and seldom by over 0.3. Alloys and other metal-rich compounds of Mo are left out in r²SCAN+U, and one of them might lower the mixture.", "Spins are opposed in 2/3 of the Mo–Mo pairs at 5.82 Å and in none at 8.23 Å. The spins form alternating (100) layers, 4.1 Å apart.", "This is the lowest state found from four collinear starts. The list's distances and energies, per Mo, are from rougher runs with fewer k-points, on the structure relaxed from parallel spins. With the two compared states relaxed and with the full k-points, this state lies 55 meV per Mo below parallel spins. In the list, the state at +2321 is a metal."]}}